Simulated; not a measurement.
{"formula": "Ca4LaTe5", "space_group": "I4/mmm", "property": "electric field gradients and quadrupole couplings", "method": {"name": "r²SCAN+rVV10", "program": "dft", "known_error": "In our tests on 74 crystals, 83 quadrupole couplings of various elements lay typically 10% from the measured ones, and within 25% four times in five, though small ones can be far off."}, "notes": ["The gradients are for atoms at rest. Vzz is the tensor's principal value of largest size. A coupling is the size of eQVzz/h, for the isotope's tabulated quadrupole moment Q (Stone, IAEA, INDC(NDS)-0833, 2021). A site's number counts its element's sites in the structure's order.", "Spin–orbit coupling is left out, which can move the gradients at and beside Te. In our tests it moved some heavy elements' by next to nothing, and Bi's in Bi₂Se₃ by over half."], "caution": "Some of these results are doubtful; see the notes after them.", "values": {"sites": {"Ca1": {"Vzz_1e21_V_per_m2": -0.03}, "Ca2": {"Vzz_1e21_V_per_m2": 0.1, "asymmetry": 0.0, "isotope": "43Ca", "quadrupole_coupling_size_MHz": 0.098, "highest_NQR_line_MHz": 0.021}, "La": {"Vzz_1e21_V_per_m2": 2.21, "asymmetry": 0.0, "Vzz_axis": "along c (towards a neighbouring Te)", "isotope": "139La", "quadrupole_coupling_size_MHz": 11.0, "highest_NQR_line_MHz": 2.36}, "Te1": {"Vzz_1e21_V_per_m2": 5.69, "asymmetry": 0.0}, "Te2": {"Vzz_1e21_V_per_m2": -1.4, "asymmetry": 0.0}, "Te3": {"Vzz_1e21_V_per_m2": 0.19, "asymmetry": 0.0}}}, "structure": {"cell": {"a": 4.503, "c": 31.903}, "sites": [["Ca", "4e", 0, 0, 0.2009], ["Ca", "4e", 0, 0, 0.3993], ["La", "2a", 0, 0, 0], ["Te", "2b", 0, 0, 0.5], ["Te", "4e", 0, 0, 0.1017], ["Te", "4e", 0, 0, 0.3001]], "relaxed_in": "r²SCAN+rVV10", "starting_structure": "a calculated one from the Alexandria database"}, "ground_state": {"method": "r²SCAN+rVV10", "program": "dft", "energy_above_hull_meV_per_atom": 18, "magnetic_order": "none"}, "notes_on_the_results": {"notes": ["At La, a coarser mesh of k-points changes the gradient by 9%.", "At Ca1, Ca2, Te1, Te2 and Te3, a coarser mesh of k-points may change the gradient by up to a quarter, or by 0.04 × 10²¹ V/m² where it is small.", "At Ca1 the asymmetry comes out as 0.00, and 43Ca's coupling and highest NQR line as 0.029 and 0.006 MHz. Only Vzz is given as a value, and it shows only that the gradient is near zero, since in a metal so small a one may be mostly the k-mesh's noise."]}, "run_times": {"this_property": ["r²SCAN+rVV10 single point with electric field gradients, 2 runs (10 atoms): 14 s (675 k-points) and 23 s (1,323 k-points) on 16 vCPUs (AMD EPYC)."]}}